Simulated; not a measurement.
{"formula": "C9H14O6", "space_group": "P2_1", "property": "refractive index and optical absorption", "method": {"name": "r²SCAN+rVV10 by independent particles, moved to HSE06's gap, without excitons, local fields, phonons or spin–orbit coupling", "program": "dft", "known_error": "In our tests on three crystals of molecules or rare-gas atoms the refractive index was 6 to 9% too high, partly because their relaxed cells are denser than the measured ones."}, "notes": ["The onsets rest on HSE06's gap, which is too narrow in such crystals, and leave out excitons, which lower a real edge and so take back much of that error, or reverse it. In our two tests, that gap lay 0.3 and 0.4 eV above the measured edge of absorption.", "The remaining notes are on the crystal's structure and ground state.", "In a crystal of molecules, the gap in r²SCAN+rVV10 was typically 35 to 45% narrower than by G₀W₀ in our tests."], "values": {"refractive_index_at_long_wavelengths": 1.6, "electronic_permittivity": 2.58, "refractive_index_at_589_nm": 1.62, "refractive_index_at_589_nm_by_polarisation": {"at 16° from c": 1.58, "along b": 1.62, "at 25° from a": 1.65}, "birefringence_at_long_wavelengths": 0.063, "birefringence_at_589_nm": 0.067, "abbe_number": 72, "onset_of_direct_absorption_at_1_per_μm_eV": 6.51, "onset_above_band_gap_eV": 0.53, "onset_of_direct_absorption_at_10_per_μm_eV": 7.3, "direct_absorption_at_589_nm_per_μm": 0, "efficiency_of_an_ideal_solar_cell_0.5_μm_thick_by_direct_absorption_percent": 0.0}, "structure": {"cell": {"a": 8.691, "b": 5.028, "c": 10.39, "beta": 99.01}, "sites": [["C", "2a", 0.0365, 0, 0.3129], ["C", "2a", 0.0422, 0.2752, 0.3664], ["C", "2a", 0.177, 0.1087, 0.1215], ["C", "2a", 0.1764, 0.9452, 0.2453], ["C", "2a", 0.306, 0.1699, 0.4517], ["C", "2a", 0.3324, 0.0179, 0.3308], ["C", "2a", 0.3476, 0.1004, 0.1024], ["C", "2a", 0.3989, 0.5981, 0.7333], ["C", "2a", 0.4293, 0.1708, 0.2406], ["H", "2a", 0.0045, 0.1653, 0.9844], ["H", "2a", 0.0362, 0.8612, 0.3939], ["H", "2a", 0.073, 0.472, 0.7529], ["H", "2a", 0.1483, 0.3162, 0.1399], ["H", "2a", 0.177, 0.7346, 0.2197], ["H", "2a", 0.2252, 0.832, 0.76], ["H", "2a", 0.2781, 0.0349, 0.5269], ["H", "2a", 0.3558, 0.807, 0.9776], ["H", "2a", 0.3535, 0.6397, 0.6308], ["H", "2a", 0.3748, 0.2431, 0.0294], ["H", "2a", 0.3929, 0.8341, 0.364], ["H", "2a", 0.3829, 0.3857, 0.7511], ["H", "2a", 0.4067, 0.2889, 0.4914], ["H", "2a", 0.4271, 0.55, 0.1867], ["O", "2a", 0.069, 0.9277, 0.6441], ["O", "2a", 0.0703, 0.013, 0.0142], ["O", "2a", 0.1789, 0.3618, 0.4279], ["O", "2a", 0.3163, 0.7537, 0.8144], ["O", "2a", 0.3923, 0.8397, 0.0709], ["O", "2a", 0.4117, 0.4466, 0.2631]], "relaxed_in": "r²SCAN+rVV10", "starting_structure": "a measured one from the Crystallography Open Database"}, "ground_state": {"method": "r²SCAN+rVV10", "program": "dft", "energy_above_hull_meV_per_atom": 189, "magnetic_order": "none"}, "notes_on_the_results": {"notes": ["Every transition is moved up by 1.30 eV, which makes the least direct gap 5.99 eV, as in HSE06. That is also its band gap, to within 0.02 eV.", "The transition across r²SCAN+rVV10's least direct gap, at Γ, is forbidden or nearly so: its Kane energy 2|p|²/m is under 0.01 eV. No transition at that point up to 3.0 eV higher has a mean Kane energy of 1 eV.", "Direct absorption that is under 1 per μm, but can still matter in a thick piece, begins at the least direct gap of 5.99 eV.", "Some polarisation reaches 1 per μm at 6.25 eV, and at 7.06 eV all of them do, a spread of 0.81 eV. The first polarisation lies nearly perpendicular to the bc plane and the last nearly perpendicular to the ab plane, 69° apart. In between, the strongest absorption falls back to 0.97 per μm, at 6.38 eV.", "Up to 13 eV, the mean ε₂, smoothed by 0.1 eV, has peaks of 0.96 at 8.0 eV and 1.4 at 9.5 eV.", "The remaining notes are on the crystal's structure and ground state.", "Its volume ends 6% smaller than in the measured structure from which it began. The calculation leaves out thermal and zero-point expansion."]}, "run_times": {"this_property": ["HSE06 single point with band energies (58 atoms, 18 k-points, bands at 6 k-points): 30 s on 16 vCPUs (AMD EPYC).", "r²SCAN+rVV10 single point with independent-particle optics (58 atoms, 48 k-points, 24-point k-mesh for the optics, 208 bands, k·p interpolation between the k-points): 35 s on 16 vCPUs (AMD EPYC).", "r²SCAN+rVV10 single point with independent-particle optics (58 atoms, 48 k-points, 1 k-point for the optics, 87 empty bands): 46 s on 16 vCPUs (Intel Xeon).", "Together these used 30 vCPU-minutes."]}}